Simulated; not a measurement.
{"formula": "IrTe2", "space_group": "C2/m", "property": "electric field gradients and quadrupole couplings", "method": {"name": "r²SCAN", "program": "dft", "known_error": "These runs use's own PAW data, which differ from the ground state's."}, "notes": ["The gradients are for atoms at rest. Vzz is the tensor's principal value of largest size. A coupling is the size of eQVzz/h, for the isotope's tabulated quadrupole moment Q (Stone, IAEA, INDC(NDS)-0833, 2021). A site's number counts its element's sites in the structure's order.", "Spin–orbit coupling is left out, which can move the gradients at and beside Ir and Te. In our tests it moved some heavy elements' by next to nothing, and Bi's in Bi₂Se₃ by over half."], "caution": "Some of these results are doubtful; see the notes after them.", "structure": {"cell": {"a": 20.057, "b": 4.028, "c": 5.405, "beta": 90.35}, "sites": [["Ir", "2a", 0, 0, 0], ["Ir", "4i", 0.3406, 0, 0.5025], ["Te", "4i", 0.1209, 0, 0.2132], ["Te", "4i", 0.2193, 0, 0.7376], ["Te", "4i", 0.4558, 0, 0.2785]], "relaxed_in": "r²SCAN", "starting_structure": "a calculated one from the Materials Project"}, "values": {"sites": {"Ir1": {"Vzz_1e21_V_per_m2": 7.67, "asymmetry": 0.1, "Vzz_axis": "at 53° to its shortest bond (to Te)", "isotope": "191Ir", "quadrupole_coupling_size_MHz": 151, "highest_NQR_line_MHz": 75.8}, "Ir2": {"Vzz_1e21_V_per_m2": -10.9, "asymmetry": 0.52, "Vzz_axis": "along b", "isotope": "191Ir", "quadrupole_coupling_size_MHz": 215, "highest_NQR_line_MHz": 112}, "Te1": {"Vzz_1e21_V_per_m2": 18.0, "asymmetry": 0.4}, "Te2": {"Vzz_1e21_V_per_m2": 23.9, "asymmetry": 0.3}, "Te3": {"Vzz_1e21_V_per_m2": 26.3, "asymmetry": 0.16}}}, "ground_state": {"method": "r²SCAN", "program": "dft", "energy_above_hull_meV_per_atom": 0, "magnetic_order": "none"}, "notes_on_the_results": {"notes": ["By Löwdin's projections in the DFT code, Ir1's d orbitals hold 8.14 electrons, and dxy + dx²−y² − (dxz + dyz)/2 − dz² is 0.00, with z along the axis of Vzz; Ir2's d orbitals hold 8.15 electrons, and dxy + dx²−y² − (dxz + dyz)/2 − dz² is +0.02, with z along the axis of Vzz. These counts move charge from anions to cations, so they compare only between sites with like neighbours, and to about 0.03 electron. A positive imbalance makes Vzz more positive, but uneven p orbitals, which aren't counted, often outweigh it.", "The gradient at Ir1 and Ir2 is less sure than the known error says.", "At Te1, Te2 and Te3, a coarser mesh of k-points may change the gradient by up to a quarter, or by 0.04 × 10²¹ V/m² where it is small."]}, "run_times": {"this_property": ["r²SCAN single point with electric field gradients (9 atoms, 1,760 k-points): 89 s on 16 vCPUs (Intel Xeon).", "r²SCAN single point with electric field gradients on a coarser k-mesh as a check (9 atoms, 960 k-points): 97 s on 4 vCPUs (Intel Xeon).", "r²SCAN single point (9 atoms, 400 k-points): 14 s on 16 vCPUs (AMD EPYC).", "Together these used 34 vCPU-minutes."]}}